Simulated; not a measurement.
{"formula": "ScRuGa3", "space_group": "Pm-3m", "property": "Mössbauer parameters", "of": {"nucleus": "99Ru"}, "method": {"name": "r²SCAN", "program": "dft", "known_error": "In our tests its isomer shifts missed 11 measured ones by 0.06 mm/s on average, of a range of 1.9."}, "notes": ["The parameters are for atoms at rest. Velocities are for the γ ray of 89.4 keV. The coupling is eQVzz, for the excited level's tabulated quadrupole moment Q of +231 mb (Stone, IAEA, INDC(NDS)-0833, 2021).", "The isomer shift is against Ru metal, from the density at the nucleus by a straight line that is fitted to the measured shifts of 11 sites. Four of those are complex ions, which we calculated in salts of our own choice. We haven't compared this nucleus's calculated couplings with measured ones."], "caution": "Some of these results are doubtful; see the notes after them.", "values": {"sites": {"Ru": {"isomer_shift_mm_per_s": -0.39, "quadrupole_coupling_mm_per_s": 0.13, "Vzz_1e21_V_per_m2": 1.7, "asymmetry": 0, "Vzz_axis": "along ⟨100⟩"}}}, "structure": {"cell": {"a": 6.216}, "sites": [["Sc", "3c", 0, 0.5, 0.5], ["Ru", "3d", 0.5, 0, 0], ["Ga", "1b", 0.5, 0.5, 0.5], ["Ga", "8g", 0.2186, 0.2186, 0.2186]], "relaxed_in": "r²SCAN", "starting_structure": "a calculated one, made by putting other elements into a structure from the Materials Project or the Crystallography Open Database and relaxing it with the learned potential PET-OMat"}, "ground_state": {"method": "r²SCAN", "program": "dft", "energy_above_hull_meV_per_atom": 0, "magnetic_order": "none"}, "notes_on_the_results": {"notes": ["At Ru, a coarser mesh of k-points changes the quadrupole coupling by 0.02 mm/s.", "By Löwdin's projections, Ru's d orbitals hold 7.53 electrons, and dxy + dx²−y² − (dxz + dyz)/2 − dz² is +0.02, with z along the axis of Vzz. These counts move charge from anions to cations, so they compare only between sites with like neighbours, and to about 0.03 electron. A positive imbalance makes Vzz more positive, but uneven p orbitals, which aren't counted, often outweigh it."]}, "run_times": {"this_property": ["r²SCAN single point with electric field gradients, 2 runs (15 atoms): 17 s (500 k-points) and 25 s (864 k-points) on 4 vCPUs (AMD EPYC).", "r²SCAN single point (15 atoms, 500 k-points): 26 s on 4 vCPUs (AMD EPYC).", "Together these used 4.5 vCPU-minutes."]}}